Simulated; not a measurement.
{"formula": "C10H10Cl4N6Zn", "space_group": "Cmc2_1", "property": "relaxed structure and formation energy", "method": {"name": "r²SCAN+rVV10", "program": "dft", "known_error": "On molecular and organic crystals with hydrogen in our tests, none with a Hubbard U, it put 14 formation energies 0.1 eV per atom below their measured enthalpies, and made volumes 5% too small, on average. Its competing phases and elements may have used any of our builds. Put on one zero, their energies agreed within 0.13 meV per atom in nine of ten, but about one magnetic run in fifty ended in another state."}, "notes": ["The hull is built from a list of measured and predicted phases of these elements, in the same method. Most of those were relaxed by a learned potential and then loosely by DFT, which in a few left the potential's cell as it was.", "The formation energy leaves out zero-point energy, which matters with so much hydrogen, and in our tests those of compounds rich in N–H bonds lay 0.06 to 0.19 eV per atom below their measured enthalpies.", "The cohesive energy is relative to free atoms, and not to free molecules.", "An organic compound can lie far above the hull and still keep, since its bonds change only over high barriers.", "The groups are judged by their atoms' distances, and leave out bonds to metals.", "A label such as C1 counts that element's sites, in the structure's order.", "The formation energy is relative to hcp Zn, graphite, N₂ molecules, H₂ molecules and Cl₂ molecules.", "Our list of phases has no other structure of this formula, so none was compared.", "In a crystal of molecules, the gap in r²SCAN+rVV10 was typically 35 to 45% narrower than by G₀W₀ in our tests."], "values": {"formation_energy_eV_per_atom": -0.256, "energy_above_hull_meV_per_atom": 205, "cohesive_energy_eV_per_atom": 4.65, "band_gap_eV": 3.38, "gap_is_direct": false, "least_direct_gap_eV": 3.4, "density_g_per_cm3": 1.77, "volume_Å3_per_atom": 12.74, "magnetic_order": "none", "covalent_groups_of_non_metals_per_formula_unit": {"C10H10N6": 1}, "dimensions_of_bonding": 0, "is_polar": true, "nearest_neighbours_Å": {"N–H": 1.02, "C–H": 1.08, "C–N": 1.32, "Zn–Cl": 2.24, "H–Cl": 2.31}, "neighbours": {"Zn": "4 Cl (2 at 2.24, 1 at 2.25 and 1 at 2.33 Å) [ZnCl₄ tetrahedron, angles 105 to 117°]", "C1 and C6": "1 H at 1.08 Å and 2 N at 1.32 to 1.35 Å (N–C–N 107 to 126°)", "C2": "1 H at 1.08 Å and 2 C at 1.38 Å (C–C–C 114°)", "C3": "2 N at 1.32 and 1.41 Å and 1 C at 1.38 Å", "C4 and C5": "1 H at 1.08 Å, 1 C at 1.35 Å and 1 N at 1.38 to 1.39 Å (C–C–N 107°)", "N1": "2 C at 1.32 and 1.33 Å (116° apart)", "N2": "3 C (1 at 1.35, 1 at 1.39 and 1 at 1.41 Å)", "N3": "1 H at 1.02 Å and 2 C at 1.32 and 1.38 Å (C–N–C 110°)", "H1, H2, H4, H5 and H6": "1 C at 1.08 Å", "H3": "1 N at 1.02 Å, facing 1 Cl at 2.31 Å (N–H···Cl 147°)", "Cl1 and Cl3": "1 Zn at 2.24 to 2.25 Å", "Cl2": "2 H at 2.31 Å (bonded to other atoms) and 1 Zn at 2.33 Å"}, "lowest_mixture_of_other_formulas": [{"formula": "NH4Cl", "space_group": "P-43m", "share_of_atoms": 0.387, "formation_energy_eV_per_atom": -0.706, "structure_is_from": "the Materials Project"}, {"formula": "C", "share_of_atoms": 0.323}, {"formula": "Zn(NH3)2Cl2", "space_group": "Ima2", "share_of_atoms": 0.118, "formation_energy_eV_per_atom": -0.771, "structure_is_by_analogy": true}, {"formula": "N2", "space_group": "P4_2/mnm", "share_of_atoms": 0.107, "formation_energy_eV_per_atom": -0.047, "structure_is_from": "the Materials Project"}, {"formula": "ZnCl2", "space_group": "P4_2/nmc", "share_of_atoms": 0.065, "formation_energy_eV_per_atom": -1.424, "structure_is_from": "the Materials Project"}], "energy_above_that_mixture_meV_per_atom": 205}, "structure": {"cell": {"a": 13.953, "b": 11.367, "c": 9.959}, "sites": [["Zn", "4a", 0, 0.2319, 0.0016], ["C", "4a", 0, 0.2574, 0.4416], ["C", "4a", 0, 0.4733, 0.3342], ["C", "8b", 0.0833, 0.4119, 0.3623], ["C", "8b", 0.19, 0.4362, 0.7594], ["C", "8b", 0.2148, 0.0679, 0.2332], ["C", "8b", 0.2433, 0.0984, 0.8419], ["N", "8b", 0.0851, 0.3054, 0.4162], ["N", "8b", 0.1734, 0.4597, 0.3279], ["N", "8b", 0.1758, 0.0334, 0.7856], ["H", "4a", 0, 0.1701, 0.4856], ["H", "4a", 0, 0.4394, 0.7915], ["H", "8b", 0.1061, 0.0599, 0.7764], ["H", "8b", 0.1342, 0.3738, 0.7371], ["H", "8b", 0.1723, 0.1334, 0.1826], ["H", "8b", 0.2339, 0.1826, 0.8903], ["Cl", "4a", 0, 0.0447, 0.076], ["Cl", "4a", 0, 0.2158, 0.7687], ["Cl", "8b", 0.1372, 0.3235, 0.0533]], "relaxed_in": "r²SCAN+rVV10", "before_relaxation": {"source": "a measured one from the Crystallography Open Database", "space_group": "Cmc2_1", "cell": {"a": 14.021, "b": 11.395, "c": 10.265}, "sites": [["Zn", "4a", 0, 0.2298, 0], ["C", "4a", 0, 0.2682, 0.4471], ["C", "4a", 0, 0.4733, 0.3262], ["C", "8b", 0.0824, 0.4156, 0.359], ["C", "8b", 0.1924, 0.4362, 0.7566], ["C", "8b", 0.2167, 0.0695, 0.2354], ["C", "8b", 0.2447, 0.094, 0.8412], ["N", "8b", 0.0852, 0.3139, 0.42], ["N", "8b", 0.1728, 0.4623, 0.326], ["N", "8b", 0.1786, 0.0298, 0.7864], ["H", "4a", 0, 0.1962, 0.4898], ["H", "4a", 0, 0.4541, 0.7848], ["H", "8b", 0.1192, 0.0481, 0.7832], ["H", "8b", 0.1476, 0.3812, 0.7298], ["H", "8b", 0.184, 0.1297, 0.1937], ["H", "8b", 0.2358, 0.1656, 0.8828], ["Cl", "4a", 0, 0.0428, 0.0712], ["Cl", "4a", 0, 0.2166, 0.775], ["Cl", "8b", 0.1359, 0.3208, 0.0542]]}}, "measured": ["Measured at 294 K: a = 14.021 Å, b = 11.395 Å and c = 10.265 Å (Orvay et al., CrystEngComm, 2014; COD 7217328). The relaxed volume is 3.7% smaller. In the measured cell, the relaxed fractional coordinates put every atom but H within 0.14 Å of its measured place, and every H within 0.31 Å. A measured place of H is often rough, above all where it was found with X-rays, which hardly see H and put it too near the atom that it is bonded to."], "notes_on_the_results": {"notes": ["DFT reaches this structure both by itself and after a learned potential has taken the relaxation's first steps. No distortion of lower symmetry was looked for, except any that an order of spins or orbitals brings, so the crystal may be unstable against one.", "The strongest bonds, judged by their lengths, form separate C₁₀H₁₀N₆ and ZnCl₄ groups, and the shortest contact between those is H–Cl at 2.31 Å. Between atoms other than H it is N–Cl at 3.18 Å.", "No moments survive from a start with parallel spins.", "The band gap is indirect, from the zone-boundary point k = (0.5, 0.5, 0) to Γ. The least direct gap lies at the zone-boundary point k = (0.5, 0.5, 0). Here k is in the reciprocal axes of the conventional cell."]}, "run_times": {"relaxation_and_ground_state": ["The learned potential PET-MAD, first guess at the structure, which DFT may not use (62 atoms): 35 s on 4 vCPUs (AMD EPYC).", "r²SCAN+rVV10 single point, 2 runs (62 atoms, 16 k-points, spin-polarised): 23 to 35 s each on 16 vCPUs (Intel Xeon).", "r²SCAN+rVV10 relaxation, 3 runs (62 atoms): from 25 s (8 k-points, 11 steps) to 30 s (16 k-points, 12 steps) on 16 vCPUs (AMD EPYC), summing to 82 s.", "r²SCAN+rVV10 single point with band energies, 2 runs (62 atoms, 16 k-points): 33 s (bands at 40 k-points) and 42 s (bands at 26 k-points) on 16 vCPUs.", "Together these used 60 vCPU-minutes."]}}